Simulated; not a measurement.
{"formula": "C16H13BrO", "space_group": "P-1", "property": "refractive index and optical absorption", "method": {"name": "r²SCAN+rVV10 by independent particles, moved to HSE06's gap, without excitons, local fields, phonons or spin–orbit coupling", "program": "dft", "known_error": "In our tests on three crystals of molecules or rare-gas atoms the refractive index was 6 to 9% too high, partly because their relaxed cells are denser than the measured ones."}, "notes": ["Local fields, which are strong in a molecule or a molecular ion, would lower the index most along its bonds, and can halve the birefringence, though they hardly changed a carbonate's.", "The onsets rest on HSE06's gap, which is too narrow in such crystals, and leave out excitons, which lower a real edge and so take back much of that error, or reverse it. In our two tests, that gap lay 0.3 and 0.4 eV above the measured edge of absorption.", "Coordinates of k are in the reciprocal axes of the conventional cell.", "The remaining notes are on the crystal's structure and ground state.", "In a crystal of molecules, the gap in r²SCAN+rVV10 was typically 35 to 45% narrower than by G₀W₀ in our tests."], "values": {"refractive_index_at_long_wavelengths": 1.88, "electronic_permittivity": 3.53, "refractive_index_at_589_nm": 1.97, "refractive_index_at_589_nm_by_polarisation": {"at 8° from b": 1.61, "at 5° from a": 1.94, "nearly perpendicular to the ab plane": 2.31}, "birefringence_at_long_wavelengths": 0.551, "birefringence_at_589_nm": 0.693, "abbe_number": 11, "onset_of_direct_absorption_at_1_per_μm_eV": 3.31, "onset_above_band_gap_eV": 0.07, "onset_of_direct_absorption_at_10_per_μm_eV": 3.39, "direct_absorption_at_589_nm_per_μm": 0, "efficiency_of_an_ideal_solar_cell_0.5_μm_thick_by_direct_absorption_percent": 2.1}, "structure": {"cell": {"a": 5.766, "b": 6.974, "c": 15.461, "alpha": 83.28, "beta": 86.89, "gamma": 88.92}, "sites": [["C", "2i", 0.0299, 0.2966, 0.4352], ["C", "2i", 0.0296, 0.3856, 0.1901], ["C", "2i", 0.0478, 0.6382, 0.6536], ["C", "2i", 0.1012, 0.3359, 0.2741], ["C", "2i", 0.0978, 0.7904, 0.4123], ["C", "2i", 0.1528, 0.7535, 0.4959], ["C", "2i", 0.1777, 0.8464, 0.2543], ["C", "2i", 0.1903, 0.5323, 0.8242], ["C", "2i", 0.255, 0.8532, 0.3384], ["C", "2i", 0.2722, 0.4798, 0.9143], ["C", "2i", 0.2674, 0.555, 0.6675], ["C", "2i", 0.3171, 0.9171, 0.1826], ["C", "2i", 0.3346, 0.5003, 0.7516], ["C", "2i", 0.3894, 0.0011, 0.7258], ["C", "2i", 0.4749, 0.9291, 0.3473], ["C", "2i", 0.4665, 0.0054, 0.8095], ["H", "2i", 0.0094, 0.7864, 0.2462], ["H", "2i", 0.0825, 0.2279, 0.602], ["H", "2i", 0.1439, 0.358, 0.1346], ["H", "2i", 0.1799, 0.5626, 0.9614], ["H", "2i", 0.2709, 0.2717, 0.2852], ["H", "2i", 0.2447, 0.3263, 0.9361], ["H", "2i", 0.2224, 0.9381, 0.7186], ["H", "2i", 0.331, 0.7605, 0.5144], ["H", "2i", 0.3876, 0.5329, 0.6131], ["H", "2i", 0.361, 0.9485, 0.8665], ["H", "2i", 0.4581, 0.5048, 0.9162], ["H", "2i", 0.4639, 0.0619, 0.5882], ["H", "2i", 0.5048, 0.4355, 0.7614], ["O", "2i", 0.2379, 0.2798, 0.4492], ["Br", "2i", 0.2016, 0.9134, 0.0698]], "relaxed_in": "r²SCAN+rVV10", "starting_structure": "a measured one from the Crystallography Open Database"}, "ground_state": {"method": "r²SCAN+rVV10", "program": "dft", "energy_above_hull_meV_per_atom": 188, "magnetic_order": "none"}, "notes_on_the_results": {"notes": ["Every transition is moved up by 0.80 eV, which makes the least direct gap 3.31 eV, as in HSE06. The band gap in HSE06 is 3.24 eV, and without phonons nothing is absorbed between the two.", "The transition across r²SCAN+rVV10's least direct gap, at the zone-boundary point k = (0, 0, 0.5), is weak: its Kane energy 2|p|²/m is 0.16 eV, as a mean over polarisations. The first transition at that point whose mean Kane energy is 1 eV or more lies 0.52 eV higher. But absorption is strong just above that gap, so the transition across the least direct gap doesn't describe the edge.", "Some polarisation reaches 1 per μm at 3.31 eV, and at 3.73 eV all of them do, a spread of 0.42 eV. The first polarisation lies at 43° from c and the last at 13° from b, 87° apart. In between, the strongest absorption falls back to 0.93 per μm, at 3.56 eV.", "Up to 10 eV, the mean ε₂, smoothed by 0.1 eV, has peaks of 6.1 at 3.9 eV, 4.4 at 5.7 eV, 1.9 at 6.8 eV and 1.5 at 8.2 eV.", "The remaining notes are on the crystal's structure and ground state.", "Its volume ends 7% smaller than in the measured structure from which it began. The calculation leaves out thermal and zero-point expansion."]}, "run_times": {"this_property": ["HSE06 single point with band energies (62 atoms, 16 k-points, bands at 6 k-points): 29 s on 32 vCPUs (Intel Xeon).", "r²SCAN+rVV10 single point with independent-particle optics (62 atoms, 32 k-points, 16-point k-mesh for the optics, 240 bands, k·p interpolation between the k-points): 34 s on 16 vCPUs (AMD EPYC).", "r²SCAN+rVV10 single point with independent-particle optics (62 atoms, 32 k-points, 1 k-point for the optics, 87 empty bands): 43 s on 16 vCPUs (AMD EPYC).", "Together these used 36 vCPU-minutes."]}}